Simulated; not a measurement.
{"formula": "(H3O)2SiF6·2H2O", "space_group": "P2_1/c", "property": "effective masses", "method": {"name": "r²SCAN+rVV10 without spin–orbit coupling or phonons, as the bare bands' conductivity masses, averaged over each edge's carriers at 300 K", "program": "The DFT code and BoltzTraP2 26.3.1"}, "notes": ["A carrier's mass is the harmonic mean over directions.", "The distance to the next band is the least at one k-point, among the states within 0.1 eV of the edge.", "Values are capped at 50 mₑ. A heavier mass is only rough, and the interpolation's noise can make it far too light.", "Coordinates of k are in the reciprocal axes of the conventional cell.", "The remaining notes are on the crystal's structure and ground state.", "In a crystal of molecules, the gap in r²SCAN+rVV10 was typically 35 to 45% narrower than by G₀W₀ in our tests."], "caution": "Some of these results are doubtful; see the notes after them.", "values": {"electron_mass_mₑ": 0.56, "electron_masses_by_direction_mₑ": {"along b": 0.57, "across that direction": 0.55}, "electron_density_of_states_mass_mₑ": 0.55, "effective_density_of_conduction_states_at_300_K_per_cm3": 1e+19, "conduction_bottom_at": "Γ", "distance_to_the_next_conduction_band_eV": 1.43, "hole_mass_mₑ": 6.2, "hole_masses_by_direction_mₑ": {"along c": 2.9, "along b": 7.5, "normal to the bc plane": "over 50"}, "hole_density_of_states_mass_mₑ": 8.4, "effective_density_of_valence_states_at_300_K_per_cm3": 6.1e+20, "valence_top_at": "zone-boundary point k = (0.5, 0, 0)", "distance_to_the_next_valence_band_eV": 0.0}, "structure": {"cell": {"a": 5.916, "b": 9.765, "c": 6.307, "beta": 105.56}, "sites": [["H", "4e", 0.1715, 0.1142, 0.6519], ["H", "4e", 0.2147, 0.1234, 0.4131], ["H", "4e", 0.2587, 0.7344, 0.7595], ["H", "4e", 0.4054, 0.6367, 0.3581], ["H", "4e", 0.4269, 0.1929, 0.6352], ["Si", "2a", 0, 0, 0], ["O", "4e", 0.2939, 0.1117, 0.5717], ["O", "4e", 0.4078, 0.7193, 0.2713], ["F", "4e", 0.0388, 0.6031, 0.7262], ["F", "4e", 0.057, 0.1396, 0.1662], ["F", "4e", 0.2855, 0.5134, 0.5146]], "relaxed_in": "r²SCAN+rVV10", "starting_structure": "a calculated one from the Materials Project"}, "ground_state": {"method": "r²SCAN+rVV10", "program": "dft", "energy_above_hull_meV_per_atom": 0, "magnetic_order": "none"}, "notes_on_the_results": {"notes": ["Holes, whose edge lies at the zone-boundary point k = (0.5, 0, 0): 2.92 mₑ along c, 7.51 along b and 170 normal to the bc plane, with a harmonic mean of 6.22. Their density-of-states mass, with all bands and valleys, is 8.40 mₑ. At the edge's own wavevector, the next band lies 0.13 eV lower. Among the states within 0.1 eV of the edge, that vertical distance falls to zero."], "on_the_method": {"known_error": "We have no test on crystals of molecules or on bands as narrow as its holes', whose masses depend strongly on the functional, and whose real carriers often hop as small polarons."}}, "run_times": {"this_property": ["r²SCAN+rVV10 single point with band energies, 6 runs (42 atoms, 36 k-points): from 7 s (bands at 1 k-point) to 26 s (bands at 320 k-points) on 16 vCPUs (AMD EPYC), summing to 92 s.", "BoltzTraP2, band interpolation and Boltzmann transport (42 atoms, 7 bands, 507 irreducible k-points): 5 s on 4 vCPUs (Intel Xeon).", "Together these used 25 vCPU-minutes."]}}